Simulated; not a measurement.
{"title": "BH₂* + H* → BH* + H₂(g), at the two atoms of one dimer (Ge–BH₂ and Ge–H) on otherwise H-covered Si(001)-2×1", "sort": "elimination from an adsorbed fragment", "process": "epitaxy on Si from the vapour, or its doping, pretreatment or contamination", "equation": "BH₂* + H* → BH* + H₂(g)", "surface": "H-covered Si(001)-2×1: rows of dimers, eight to a cell. Each dangling bond bears H, except at the reacting site. The site is the two atoms of one dimer (Ge and Ge), of which the first bears BH₂ and the second H. In the equation, * marks a group on the surface.", "series": [{"series": "elimination from an adsorbed fragment, as the reaction changes (crystal: Si; face: (001)-2×1; cover of the other sites: H; site: the two atoms of one dimer; site's atoms: Ge and Ge)", "what_changes": "the reaction", "here": "BH₂* + H* → BH* + H₂(g), at the two atoms of one dimer (Ge–BH₂ and Ge–H)"}, {"series": "elimination from an adsorbed fragment, as the site's atoms change (reaction: BH₂* + H* → BH* + H₂(g); crystal: Si; face: (001)-2×1; cover of the other sites: H; site: the two atoms of one dimer)", "what_changes": "the site's atoms", "here": "at the two atoms of one dimer (Ge–BH₂ and Ge–H)"}, {"series": "elimination from an adsorbed fragment, as the face changes (reaction: BH₂* + H* → BH* + H₂(g); crystal: Si; cover of the other sites: H; site's atoms: Ge and Ge)", "what_changes": "the face", "here": "(001)-2×1, at the two atoms of one dimer (Ge–BH₂ and Ge–H)"}, {"series": "elimination from an adsorbed fragment, as the site changes (reaction: BH₂* + H* → BH* + H₂(g); crystal: Si; face: (001)-2×1; cover of the other sites: H; site's atoms: Ge and Ge)", "what_changes": "the site", "here": "at the two atoms of one dimer (Ge–BH₂ and Ge–H)"}], "method": {"slab": "The slab has 7 atomic layers, and was built at the bulk's r²SCAN+rVV10 lattice constants. Its lowest two layers are held, as is the underside's ending of H. The top's reconstruction and cover were chosen, and weren't tested against others. For this record DFT relaxed all but the 64 held atoms of the slab's 162 (BGe₂Si₁₁₀H₄₉), in a periodic cell of 15.37 by 15.37 Å at 90° (2.36 nm²) that is 25 Å high.", "dft": "Plane-wave PAW DFT in our DFT code, with a cutoff of 510 eV (around which the plane waves fade out), the single k-point (0.25, 0.25), Gaussian smearing of 0.02 eV and a dipole correction. Each gas is one molecule in a box, at the same cutoff. Structures were converged on r²SCAN+rVV10's own forces, to 0.03 eV/Å unless a doubt says otherwise, by our optimiser, in which a learned potential only chooses the next point. Each energy is then a single point with a search for lower electronic states, magnetic ones included. The values in HSE06-D3(BJ), rev-vdW-DF2, RPBE and ωB97M-V are such single points on r²SCAN+rVV10's structures, and not those methods' own minima or saddles. RPBE has no dispersion term, so can put a state that dispersion binds, as it does a large adsorbed molecule, far too high.", "search": "Paths were searched with the potential PET-MAD (PET-MAD-S 1.6, learned from r²SCAN without spin), with D3(BJ) added. From 4 choices of reacting atoms it relaxed 284 poses with the bonds half made, tried to climb from 3 of them to saddles, and drove the bonds from 78 other starts, and found 3 paths, repeats included. The choices were of these sorts: the group's H leaves with the other site's H; the group's H leaves with the other site's H, and its B atom bonds to that site. 2 of the lowest paths were then tried in DFT. The record gives one that runs downhill from the gas if there is one, and otherwise the lowest, preferring those without side reactions. Each saddle has a negative curvature in DFT, and was followed down on both sides. A lower path, or another reaction altogether, may exist.", "clusters": "A value “on a cluster” is the slab's in ωB97M-V, plus the named method's less ωB97M-V's on H11BGe2Si2, which is cut from each structure around the reacting atoms, with H on its 8 cut bonds. A gas is its own cluster. Those runs are our DFT code's, all-electron and scalar-relativistic, with the functionals in x2c-TZVPPall with added diffuse functions, and with no counterpoise correction. CCSD(T) is on restricted Hartree–Fock orbitals, with a frozen core and frozen natural orbitals, in x2c-TZVPPall, and MP2 adds the step to x2c-QZVPPall with diffuse functions, without extrapolating. Whatever the cluster leaves out, such as most of a molecule's binding by dispersion, stays the hybrid's. As a test of the cut, the change from r²SCAN+rVV10 to ωB97M-V in the barrier differs by 0.07 eV between cluster and slab, or 5% of that value.", "zero_point_terms": "They are harmonic, from the vibrations of 8 atoms at and around the reacting bonds, with all the others held. Each is for r²SCAN+rVV10's own states, and needn't suit a method whose value is between others."}, "known_errors": ["This sort of step hasn't been checked against measurements. Where 17 of our saddles' energies from the gas were set against experiments, mostly for small molecules on silicon and metals, r²SCAN+rVV10 was off by 0.38 eV on average (70% of their mean size), and too low in 16. On the same structures the error was 0.30 eV (55%) in rev-vdW-DF2, 0.28 eV (51%) in RPBE.", "In 94 random steps of this kind, a second search with two to four times the tries found a path more than 0.1 eV lower, or one with no barrier, in 6, where barriers averaged 1.0 eV. Six slower ones hadn't ended, and neither search can find a mechanism that wasn't among its routes.", "On our structures, mostly of non-metals, VASP's single points repeated 133 of r²SCAN+rVV10's barriers to 0.008 eV on average (1% of their mean size), and 159 reaction energies to 0.012 eV (1%). A finer k-mesh moved such values by under 0.01 eV on average (under 1%), and by 0.17 eV at most.", "Energies are electronic ones, extrapolated to no smearing, with no zero-point, thermal or entropy terms and no spin–orbit coupling. They hold for this slab and coverage, and the slab's size wasn't varied for this case."], "doubts": ["Some of these results are doubtful; see the notes after them."], "reacting_bonds": {"site_and_mechanism": "the group's H leaves with the other site's H", "bonds_to_form": ["H161–H159"], "bonds_to_break": ["B160–H161", "Ge12–H159"]}, "outcome": "Two saddles were found on the path.", "values": [{"quantity": "barrier", "definition": "The energy of saddle 2 less that of the surface before the step. It's the path's largest rise from a minimum to a later saddle.", "eV": {"r²SCAN+rVV10": 1.57, "CCSD(T) on a cluster": 1.52, "HSE06-D3(BJ)": 1.63, "rev-vdW-DF2": 1.46, "RPBE": 1.46, "ωB97M-V": 1.77}, "agreement": "The slab's 4 methods with dispersion span 0.31 eV, or 20% of r²SCAN+rVV10's value.", "zero_point_term_to_add_eV": {"r²SCAN+rVV10": -0.1}}, {"quantity": "reverse barrier", "definition": "The energy of saddle 2 less that of the path's end. It's the largest such rise on the way back from the path's end.", "eV": {"r²SCAN+rVV10": 0.15, "CCSD(T) on a cluster": 0.2, "HSE06-D3(BJ)": 0.13, "rev-vdW-DF2": 0.21, "RPBE": 0.25, "ωB97M-V": 0.17}, "agreement": "The slab's 4 methods with dispersion span 0.08 eV, or 53% of r²SCAN+rVV10's value.", "zero_point_term_to_add_eV": {"r²SCAN+rVV10": 0.03}}, {"quantity": "reaction energy", "definition": "The energy of the products apart less that of the surface before the step. It's negative where the step releases energy. The surface after was relaxed from this path's end, and may not be in its lowest form.", "eV": {"r²SCAN+rVV10": 1.44, "CCSD(T) on a cluster": 1.35, "HSE06-D3(BJ)": 1.55, "rev-vdW-DF2": 1.28, "RPBE": 1.2, "ωB97M-V": 1.63}, "agreement": "The slab's 4 methods with dispersion agree on the sign, and span 0.35 eV, or 24% of r²SCAN+rVV10's value. RPBE, without dispersion, has the same sign as r²SCAN+rVV10.", "zero_point_term_to_add_eV": {"r²SCAN+rVV10": -0.17}}, {"quantity": "reaction energy before anything leaves", "definition": "The energy of the path's end less that of the surface before the step.", "eV": {"r²SCAN+rVV10": 1.42, "CCSD(T) on a cluster": 1.32, "HSE06-D3(BJ)": 1.5, "rev-vdW-DF2": 1.25, "RPBE": 1.21, "ωB97M-V": 1.6}, "agreement": "The slab's 4 methods with dispersion agree on the sign, and span 0.35 eV, or 25% of r²SCAN+rVV10's value. RPBE, without dispersion, has the same sign as r²SCAN+rVV10.", "zero_point_term_to_add_eV": {"r²SCAN+rVV10": -0.13}}, {"quantity": "desorption energy of what leaves", "definition": "The energy of the products apart less that of the path's end. It includes the surface's relaxation afterwards, and no barrier to it was searched for.", "eV": {"r²SCAN+rVV10": 0.02, "CCSD(T) on a cluster": 0.03, "HSE06-D3(BJ)": 0.05, "rev-vdW-DF2": 0.03, "RPBE": -0.01, "ωB97M-V": 0.03}, "agreement": "The slab's 4 methods with dispersion agree on the sign, and span 0.03 eV.", "zero_point_term_to_add_eV": {"r²SCAN+rVV10": -0.04}}], "rate_constants": {"about": "log₁₀ of rates in s⁻¹ over one saddle at one site, by harmonic transition-state theory. Each takes its method's energies, and r²SCAN+rVV10's quantum vibrations of the atoms that the zero-point terms cover, with those under 50 cm⁻¹ raised to that. The spread is that of the methods with dispersion. It isn't the whole error, since tunnelling, other paths, anharmonic motion and the other atoms' entropy are left out. None is given where a barrier is too low for the theory, or from a molecule that the method binds by under 3kT. They haven't been checked against measurements, and aren't rates of growth or etching.", "tables": [{"of": "From the surface before the step over saddle 2.", "rates": [{"celsius": 400, "log10_per_second": {"r²SCAN+rVV10": 3.1, "CCSD(T) on a cluster": 3.5, "HSE06-D3(BJ)": 2.7, "rev-vdW-DF2": 4.0, "RPBE": 3.9, "ωB97M-V": 1.6}, "spread_in_decades": 2.4}, {"celsius": 600, "log10_per_second": {"r²SCAN+rVV10": 5.8, "CCSD(T) on a cluster": 6.1, "HSE06-D3(BJ)": 5.5, "rev-vdW-DF2": 6.5, "RPBE": 6.4, "ωB97M-V": 4.6}, "spread_in_decades": 1.9}, {"celsius": 800, "log10_per_second": {"r²SCAN+rVV10": 7.5, "CCSD(T) on a cluster": 7.8, "HSE06-D3(BJ)": 7.2, "rev-vdW-DF2": 8.1, "RPBE": 8.0, "ωB97M-V": 6.6}, "spread_in_decades": 1.5}, {"celsius": 1000, "log10_per_second": {"r²SCAN+rVV10": 8.7, "CCSD(T) on a cluster": 8.9, "HSE06-D3(BJ)": 8.5, "rev-vdW-DF2": 9.1, "RPBE": 9.1, "ωB97M-V": 7.9}, "spread_in_decades": 1.2}]}]}, "notes": ["The search met a form of the surface 0.14 eV below the one that it began from, and energies count from the lower. A state that doesn't share that form may be too high by about as much."], "states": {"about": "All of these are r²SCAN+rVV10's, unless a key names another method. An atom's number is its place in the cell, and a bonded neighbour is any atom within about 1.3 times the sum of the covalent radii, which at a saddle can be a mere contact. Energies count from the surface before the step, with any arriving gas far away. An imaginary wavenumber is from DFT's curvature along a direction that the optimiser's model gave, so its size is a lower limit. Stiff vibrations are the harmonic ones above 1300 cm⁻¹, of the atoms around the reacting bonds alone. Bader's charges are left out where their basins were doubtful, and on a slab with covalent bonds between like atoms, where their signs can mislead. Löwdin's are on another scale, and are too positive by the electrons that their orbitals miss, as their mean shows. A slab's gap and edges are those of the whole thin slab at its k-points, surface states and underside included, so they aren't the material's own. Those points omit Γ, so they can overstate even the slab's gap, and serve only to compare states. Where a molecule has no bound empty level, its LUMO is a state of its box. The dipole is the whole cell's, and is positive where its positive end is on top.", "in_order": [{"state": "the surface before the step", "is": "a minimum", "energy_eV": 0.0, "lengths_Å": {"H161–H159": 3.08, "B160–H161": 1.2, "Ge12–H159": 1.54}, "stiff_vibrations_per_cm": [2014, 2513, 2603], "bonded_neighbours_Å": {"Ge12": "H159 1.54, B160 2.20, Si28 2.39, Si24 2.39, Ge11 3.03", "H159": "Ge12 1.54", "B160": "H162 1.20, H161 1.20, Ge11 1.98, Ge12 2.20", "H161": "B160 1.20"}, "loewdin_charges_e": {"Ge12": 0.19, "H159": -0.01, "B160": -0.56, "H161": 0.07, "mean of all atoms": 0.04}, "gap_eV": {"r²SCAN+rVV10": 1.65, "HSE06-D3(BJ)": 2.14}, "band_edges_from_the_vacuum_eV": {"r²SCAN+rVV10": {"highest_filled": -5.52, "lowest_empty": -3.88}, "HSE06-D3(BJ)": {"highest_filled": -5.77, "lowest_empty": -3.64}}, "dipole_e_Å": 0.01}, {"state": "the path's start", "is": "a minimum", "energy_eV": 0.0, "lengths_Å": {"H161–H159": 3.09, "B160–H161": 1.2, "Ge12–H159": 1.54}}, {"state": "saddle 1", "is": "a saddle", "energy_eV": 0.21, "lengths_Å": {"H161–H159": 2.16, "B160–H161": 1.19, "Ge12–H159": 1.59}, "angles_deg": {"B160–H161–H159": 57, "Ge12–H159–H161": 107}, "imaginary_wavenumber_per_cm": 389, "stiff_vibrations_per_cm": [1875, 2558, 2666], "bonded_neighbours_Å": {"Ge12": "H159 1.59, Si24 2.37, Si28 2.37, B160 2.43, Ge11 2.56", "H159": "Ge12 1.59", "B160": "H162 1.19, H161 1.19, Ge11 2.04, Ge12 2.43", "H161": "B160 1.19"}, "loewdin_charges_e": {"Ge12": 0.12, "H159": 0.06, "B160": -0.34, "H161": 0.07, "mean of all atoms": 0.04}, "gap_eV": {"r²SCAN+rVV10": 1.98, "HSE06-D3(BJ)": 2.43}, "dipole_e_Å": 0.11}, {"state": "intermediate 1", "is": "a minimum", "energy_eV": 0.15, "lengths_Å": {"H161–H159": 1.97, "B160–H161": 1.2, "Ge12–H159": 1.69}, "other_bonds_since_the_reactants": "H159–B160 formed"}, {"state": "saddle 2", "is": "a saddle", "energy_eV": 1.57, "lengths_Å": {"H161–H159": 0.76, "B160–H161": 1.97, "Ge12–H159": 2.89}, "angles_deg": {"B160–H161–H159": 70, "Ge12–H159–H161": 130}, "imaginary_wavenumber_per_cm": 462, "stiff_vibrations_per_cm": [2655, 4084], "bonded_neighbours_Å": {"Ge12": "B160 2.01, Si28 2.38, Si24 2.38, Ge11 3.01", "H159": "H161 0.76", "B160": "H162 1.19, Ge11 2.01, Ge12 2.01", "H161": "H159 0.76"}, "loewdin_charges_e": {"Ge12": 0.07, "H159": 0.11, "B160": -0.34, "H161": 0.13, "mean of all atoms": 0.04}, "gap_eV": {"r²SCAN+rVV10": 1.58, "HSE06-D3(BJ)": 1.92}, "dipole_e_Å": 0.38}, {"state": "the path's end", "is": "a minimum", "energy_eV": 1.42, "lengths_Å": {"H161–H159": 0.74, "B160–H161": 3.53, "Ge12–H159": 3.87}, "stiff_vibrations_per_cm": [2650, 4399], "bonded_neighbours_Å": {"Ge12": "B160 1.98, Si28 2.38, Si24 2.39, Ge11 3.02", "H159": "H161 0.74", "B160": "H162 1.19, Ge12 1.98, Ge11 1.98", "H161": "H159 0.74"}, "loewdin_charges_e": {"Ge12": 0.13, "H159": 0.03, "B160": -0.35, "H161": 0.05, "mean of all atoms": 0.04}, "gap_eV": {"r²SCAN+rVV10": 1.7, "HSE06-D3(BJ)": 2.08}, "dipole_e_Å": 0.16}, {"state": "the surface after the step", "is": "a minimum", "stiff_vibrations_per_cm": [2651], "bonded_neighbours_Å": {"Ge12": "B160 1.97, Si28 2.38, Si24 2.40, Ge11 3.02", "B160": "H162 1.19, Ge12 1.97, Ge11 1.98"}, "loewdin_charges_e": {"Ge12": 0.13, "B160": -0.35, "mean of all atoms": 0.04}, "gap_eV": {"r²SCAN+rVV10": 1.71, "HSE06-D3(BJ)": 2.08}, "band_edges_from_the_vacuum_eV": {"r²SCAN+rVV10": {"highest_filled": -5.17, "lowest_empty": -3.46}, "HSE06-D3(BJ)": {"highest_filled": -5.31, "lowest_empty": -3.23}}, "dipole_e_Å": 0.14}, {"state": "the leaving gas", "is": "a molecule of H₂", "lengths_Å": {"H161–H159": 0.74}, "stiff_vibrations_per_cm": [4429], "bonded_neighbours_Å": {"H159": "H161 0.74", "H161": "H159 0.74"}, "loewdin_charges_e": {"H159": 0.04, "H161": 0.04, "mean of all atoms": 0.04}, "homo_lumo_gap_eV": {"r²SCAN+rVV10": 10.91, "HSE06-D3(BJ)": 11.48}}]}, "structures": {"about": "Positions in Å of the reacting groups and the atoms that hold them, with the vacuum along +z. The slab is periodic in its plane, so two bonded atoms may be printed a cell apart. The minima and saddles are r²SCAN+rVV10's.", "the path's start": "Ge11 8.19 7.69 15.05; Ge12 11.22 7.69 15.16; Si24 11.46 5.75 13.78; Si28 11.46 9.62 13.78; H159 12.38 7.69 16.18; B160 9.51 7.69 16.53; H161 9.63 8.73 17.11; H162 9.63 6.65 17.11", "saddle 1": "Ge11 8.24 7.69 15.07; Ge12 10.79 7.69 14.88; Si24 11.42 5.69 13.76; Si28 11.42 9.69 13.76; H159 11.08 7.69 16.44; B160 9.32 7.69 16.81; H161 9.44 8.73 17.36; H162 9.44 6.64 17.37", "saddle 2": "Ge11 8.10 7.69 15.11; Ge12 11.11 7.69 15.10; Si24 11.43 5.74 13.78; Si28 11.40 9.64 13.77; H159 10.00 8.60 17.60; B160 9.61 7.27 16.37; H161 9.32 8.46 17.91; H162 9.62 6.33 17.09", "the path's end": "Ge11 8.10 7.70 15.10; Ge12 11.12 7.70 15.10; Si24 11.46 5.73 13.78; Si28 11.41 9.65 13.77; H159 10.11 9.25 18.50; B160 9.61 7.11 16.23; H161 9.56 9.30 19.00; H162 9.61 6.14 16.91"}, "notes_on_the_results": {"doubts": ["As relaxed, the surface differs from the surface as it was built and described: it has gained 1 Ge–B bond."]}, "run_times": ["relaxations with the learned potential PET-MAD and D3(BJ) (162 atoms): 94 s on 8 vCPUs (AMD EPYC).", "search for the step's paths with the learned potential PET-MAD and D3(BJ), 2 runs (162 atoms): 9,840 to 16,151 s each on 16 vCPUs (AMD EPYC).", "search for the lowest product with the learned potential PET-MAD and D3(BJ) (162 atoms): 361 s on 16 vCPUs (AMD EPYC).", "r²SCAN+rVV10 relaxation in our DFT code, with the learned potential PET-MAD choosing the steps, 7 runs (160 to 162 atoms): 45 to 409 s each on 16 vCPUs (AMD EPYC, Intel Xeon).", "r²SCAN+rVV10 single point in our DFT code, with a search for lower electronic states, 13 runs (160 to 162 atoms): 132 to 984 s each on 16 vCPUs (AMD EPYC, AMD EPYC 9755, Intel Xeon).", "r²SCAN+rVV10 relaxation of a molecule in our DFT code, with the learned potential PET-MAD choosing the steps, 2 runs (2 atoms): 17 to 36 s each on 8 vCPUs (AMD EPYC, Intel Xeon).", "r²SCAN+rVV10 single point of a molecule in our DFT code, with a search for lower electronic states, 2 runs (2 atoms): 26 to 48 s each on 8 vCPUs (Intel Xeon).", "rev-vdW-DF2 single point of a molecule in our DFT code, with a search for lower electronic states, 2 runs (2 atoms): 16 to 34 s each on 8 vCPUs (Intel Xeon).", "RPBE single point of a molecule in our DFT code, with a search for lower electronic states, 2 runs (2 atoms): 14 to 20 s each on 8 vCPUs (Intel Xeon).", "HSE06-D3(BJ) single point of a molecule in our DFT code, with a search for lower electronic states, 2 runs (2 atoms): 13 to 37 s each on 8 vCPUs (AMD EPYC, Intel Xeon).", "ωB97M-V single point of a molecule in our DFT code, with a search for lower electronic states, 2 runs (2 atoms): 36 to 90 s each on 8 vCPUs (AMD EPYC, Intel Xeon).", "rev-vdW-DF2 single point in our DFT code, with a search for lower electronic states, 2 runs (160 to 162 atoms): 89 to 176 s each on 16 vCPUs (AMD EPYC, Intel Xeon).", "RPBE single point in our DFT code, with a search for lower electronic states, 2 runs (160 to 162 atoms): 55 to 66 s each on 16 vCPUs (AMD EPYC).", "HSE06-D3(BJ) single point in our DFT code, with a search for lower electronic states (162 atoms): 23 s on one H100.", "ωB97M-V single point in our DFT code, with a search for lower electronic states (162 atoms): 75 s on one H100.", "HSE06-D3(BJ) single point in our DFT code, with a search for lower electronic states (160 atoms): 19 s on one H200.", "ωB97M-V single point in our DFT code, with a search for lower electronic states (160 atoms): 68 s on one H200.", "r²SCAN+rVV10 force constants by finite differences in our DFT code, 6 runs (160 to 162 atoms): 456 to 1,194 s each on 16 vCPUs (AMD EPYC, Intel Xeon).", "r²SCAN+rVV10 force constants by finite differences in our DFT code, 2 runs (2 atoms): 27 to 81 s each on 8 vCPUs (AMD EPYC, Intel Xeon).", "r²SCAN+rVV10 search for saddles and their ends in our DFT code, with the learned potential PET-MAD choosing the steps (162 atoms): 2,597 s on 16 vCPUs (AMD EPYC).", "rev-vdW-DF2 single points on 4 structures in our DFT code, with a search for lower electronic states (162 atoms): 868 s on 16 vCPUs (Intel Xeon).", "RPBE single points on 4 structures in our DFT code, with a search for lower electronic states (162 atoms): 381 s on 16 vCPUs (Intel Xeon).", "HSE06-D3(BJ) single points on 4 structures in our DFT code, with a search for lower electronic states (162 atoms): 105 s on one H100.", "ωB97M-V single points on 4 structures in our DFT code, with a search for lower electronic states (162 atoms): 298 s on one H100.", "single points of a molecule or a capped cluster in HSE06-D3(BJ), ωB97M-V, r²SCAN+rVV10, in a triple-zeta basis, in our DFT code, 6 runs (2 to 16 atoms): 6 to 12 s each on 8 vCPUs (AMD EPYC, Intel Xeon).", "CCSD(T) of a molecule or a capped cluster in a triple-zeta basis, with MP2 in a quadruple-zeta one, in our DFT code, 5 runs (14 to 16 atoms): 48 to 154 s each on 16 vCPUs (AMD EPYC, Intel Xeon).", "CCSD(T) of a molecule or a capped cluster in a triple-zeta basis, with MP2 in a quadruple-zeta one, in our DFT code (2 atoms): 6 s on 8 vCPUs (Intel Xeon)."]}